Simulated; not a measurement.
{"formula": "Zr6In5Sn", "space_group": "Immm", "property": "optical response and colour of a metal", "method": {"name": "r²SCAN", "program": "dft", "known_error": "In our tests on 21 metals, its reflectance near 633 nm missed the measured one by 4 percentage points in the median, but by 19 to 28 in copper, TiN and AuAl₂, and in an earlier test by 38 in VN."}, "notes": ["The spectrum is that of independent particles, without local fields or spin–orbit coupling. The free electrons' damping isn't calculated, but taken as 0.1 eV. The transitions between bands are smeared by 0.1 eV, and their lifetimes, which would smooth peaks and dips, are left out.", "A reflectance is a flat surface's at normal incidence, and the colour is that of its mirror reflection in daylight. They and ε are means over polarisations. The film is free-standing and has that mean ε, and the sunlight is AM1.5G. The sphere is far smaller than the wavelength, and a value for a range is a mean over photon energy.", "The lowest plasmon is taken as the first energy at which ε₁ rises through zero with an ε₂ under 2, or under 5 if that zero is sharp. The strongest peak of energy loss can lie far higher. Over 8 eV ε₁ often grazes zero, so the plasmon can be many eV wide, and another zero could have counted. Its energy hasn't been tested against measurement."], "values": {"unscreened_plasma_energy_of_free_electrons_eV": 4.45, "least_unscreened_plasma_energy_over_polarisations_eV": 3.55, "polarisation_of_plasmon_and_onset": "along c", "lowest_plasmon_eV": 14.52, "interband_onset_eV": null, "reflectance_percent": {"450 nm": 46, "550 nm": 46, "633 nm": 49, "650 nm": 50}, "permittivity_at_633_nm": {"ε1": 2.1, "ε2": 17}, "interband_ε2": {"0.5 eV": 24, "0.75 eV": 17, "1 eV": 16, "1.25 eV": 20, "1.5 eV": 21, "2 eV": 17, "3 eV": 16, "5 eV": 12}, "colour_CIELAB": {"L*": 74, "a*": 3, "b*": 1, "C*": 3}, "sunlight_absorbed_by_an_opaque_piece_percent": 46, "daylight_through_a_10_nm_film_percent": 28, "width_of_hyperbolic_range_eV": 0.0, "absorption_of_a_small_sphere_in_water_um2_per_um3": {"400 to 700 nm": 14, "700 to 1350 nm": 6.5}, "mean_interband_ε2_from_800_to_2500_nm": 19}, "structure": {"cell": {"a": 4.457, "b": 8.848, "c": 13.383}, "sites": [["Zr", "4g", 0, 0.2574, 0], ["Zr", "8l", 0, 0.2464, 0.3337], ["In", "2b", 0, 0.5, 0.5], ["In", "4i", 0, 0, 0.163], ["In", "4j", 0.5, 0, 0.3266], ["Sn", "2c", 0.5, 0.5, 0]], "relaxed_in": "r²SCAN", "starting_structure": "a calculated one from the Alexandria database"}, "ground_state": {"method": "r²SCAN", "program": "dft", "energy_above_hull_meV_per_atom": 32, "magnetic_order": "none"}, "notes_on_the_results": {"notes": ["The free electrons' plasma energy is 4.45 eV (4.8 along a, 3.5 along b and 4.8 along c). The plasmon is given for light polarised along c, where the crystal conducts best. That polarisation's ε₁ first rises through zero at 1.39 eV, but with an ε₂ of 20 that is too damped to count as a plasmon. The lowest zero that is sharp, or has little loss, is the plasmon at 14.52 eV.", "Up to 8 eV, the mean ε₂ of the transitions between bands has a local peak of 21 at 1.4 eV. For light polarised along c, the ε₂ of the transitions between bands is already over 1 at 0.3 eV, the lowest energy that is looked at, so no onset is given. A clear window, in which it stays under 1 just above the plasmon, is looked for only where the plasmon lies under 5 eV.", "The absorption of a small sphere of it in water has no strong, clear peak between 0.5 and 5 eV, but rises to 40 μm² per μm³ by 5 eV. The sphere's plasmon needs ε₁ near −3.5 and a small ε₂.", "From 3.24 eV to 5.40 eV, ε₁ is negative for one polarisation and positive for another, and that is the widest of several such stretches. But to count as hyperbolic it has to be larger in size than ε₂ in both, and no such range is 0.05 eV wide. Within that stretch it comes nearest at 4.84 eV, where ε is −3.2 + 14i along a, 2.4 + 10i along b and −3.2 + 14i along c."]}, "run_times": {"this_property": ["r²SCAN single point with independent-particle optics (12 atoms, 288 k-points, 144-point k-mesh for the optics, 183 bands, k·p interpolation between the k-points): 2.8 min on 4 vCPUs (AMD EPYC)."]}}